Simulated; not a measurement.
{"formula": "Rb2Cd(SeO3)2", "space_group": "R-3m", "property": "point defect", "of": {"defect": "Cd vacancy"}, "method": {"name": "HSE06 supercell at one k-point, with the atoms held where r²SCAN left them after a search in PBEsol, and corrected for its size", "program": "VASP 6.6.1, with our DFT code for the band gap and the permittivities, and pydefect 0.10.1 for the correction", "known_error": "This sort of defect wasn't checked systematically, but donors' levels deeper than 0.1 eV were 0.3 eV from measured ones on average, and anion vacancies' 0.5 eV; it binds localised holes less deeply than our study in r²SCAN, by up to 2 eV in the widest gaps."}, "notes": ["Charges from +4 to −2 were calculated, in a supercell of 66 atoms whose images lie 11.0 Å apart. There, at one mean-value k-point, away from Γ, VASP relaxed 44 defect structures with PBEsol, and then, with r²SCAN, the best at each charge that the defect held. A relaxation stops, often at its first step in the second functional, once it is predicted to gain under 4 meV more in the first or 8 meV in the second, and that gain is counted. One that runs out of steps may have up to 50 meV left. The size correction (after Kumagai and Oba) uses a static permittivity of 5.0 to 9.0 by axis.", "VASP then ran HSE06 on six of the defect's structures and on the perfect cell, with the atoms held. Those are the states that were stable in r²SCAN or might become so, and the hybrid hasn't tested any other charge. The valence-band top is the perfect cell's highest level, moved by r²SCAN's step from its k-point to the true top, and the gap of 5.4 eV is HSE06's by our DFT code.", "Only the nearest neighbours are listed, so longer bonds may be left out.", "The remaining notes are on the crystal's structure and ground state.", "The gap in r²SCAN is typically 20 to 30% too narrow, by our tests."], "caution": "Some of these results are doubtful; see the notes after them.", "values": {"host_band_gap_eV": 5.45, "stable_charges": [3, 2, 1, 0, -1, -2], "transition_levels": [{"charges": "+3/+2", "above_valence_band_eV": 0.23, "below_conduction_band_eV": 5.21}, {"charges": "+2/+1", "above_valence_band_eV": 0.37, "below_conduction_band_eV": 5.07}, {"charges": "+1/0", "above_valence_band_eV": 0.52, "below_conduction_band_eV": 4.92}, {"charges": "0/-1", "above_valence_band_eV": 1.06, "below_conduction_band_eV": 4.39}, {"charges": "-1/-2", "above_valence_band_eV": 1.21, "below_conduction_band_eV": 4.24}]}, "structure": {"cell": {"a": 5.756, "c": 19.718}, "sites": [["Rb", "6c", 0, 0, 0.1968], ["Cd", "3a", 0, 0, 0], ["Se", "6c", 0, 0, 0.3732], ["O", "18h", 0.1546, 0.8454, 0.5903]], "relaxed_in": "r²SCAN", "starting_structure": "a measured one from the Crystallography Open Database"}, "ground_state": {"method": "r²SCAN", "program": "our DFT code", "energy_above_hull_meV_per_atom": 0, "magnetic_order": "none"}, "notes_on_the_results": {"notes": ["A hybrid can put a charge's structures and spins in another order than r²SCAN does, and tends to favour bonds between anions. So any other one that r²SCAN had relaxed was to be repeated too, if by r²SCAN's differences of energy it would come within 0.2 eV of being stable in HSE06, within 0.5 eV at a charge that HSE06 hadn't yet run, or within 0.8 eV where it has more such bonds than r²SCAN's choice. None came so near.", "As the Fermi level rises through the gap, the defect's charge goes from +3 to +2, then +1, then 0, then −1, then −2. (+3/+2) lies 0.23 eV above the valence-band top and 5.21 eV below the conduction-band bottom. (+2/+1) lies 0.37 eV above the valence-band top and 5.07 eV below the conduction-band bottom. (+1/0) lies 0.52 eV above the valence-band top and 4.92 eV below the conduction-band bottom. (0/−1) lies 1.06 eV above the valence-band top and 4.39 eV below the conduction-band bottom. (−1/−2) lies 1.21 eV above the valence-band top and 4.24 eV below the conduction-band bottom.", "At a charge of −2, its 6 nearest O (at first 2.33 Å away) move about 0.4 Å outwards. At a charge of −1, with one unpaired electron and 94% of the atoms' spin on three O and one Se, its 6 nearest O (at first 2.33 Å away) move about 0.35 Å outwards. At a charge of 0, one O atom nearby moves 1.0 Å, and then has 1 O at 1.46 Å, while 3 other O atoms move 0.5 to 1.0 Å. At a charge of +1, with one unpaired electron and 67% of the atoms' spin on one O, one O atom nearby moves 2.5 Å, into the empty site, and then has 1 O at 1.33 Å, while 2 other O atoms move 1.3 to 1.5 Å. At a charge of +2, one O atom nearby moves 2.4 Å, into the empty site, and then has 2 O at 1.44 to 1.48 Å, while 2 other O atoms move 1.4 Å.", "At a charge of +2, HSE06 leaves a force of 1.5 eV/Å, net of any in the perfect cell, on an atom, so that state might gain up to some tenths of an eV by relaxing. With self-interaction taken out, the study in r²SCAN traps a hole 2.03 eV from the valence-band top, at a charge of −1. Methods can differ by half an eV or more on such a carrier, even on one structure.", "Where this defect's charge is +3, +2 or +1, an atom has left its site, or a carrier lies some way off, so the defect has no clear centre. The size correction's point charge is then put at whichever of several places, among the defect's parts, makes the correction largest. One point charge describes so extended a defect only roughly, so those energies and their levels are less sure.", "At a charge of +2 at least one starting structure didn't settle, or rearranged the whole cell, and is left out. At a charge of 0 or above, the vacancy's holes can bond the anions around it in many ways. So further starting structures brought those anions together, or moved one towards the empty site. The most promising new structures, if any, were also relaxed in r²SCAN, and count where it finds them clearly lower. A still lower one isn't ruled out. That near the valence-band top, and at so high a charge, (+3/+2) may not lie in the gap at all, given the error of the correction for the cell's size.", "The charges +2, +1 and −1 are stable by 0.08 eV at most, which is within this method's error, so they may not all be stable. In the study in r²SCAN, the last hole at a charge of +3, +2 and +1 is bound hardly more deeply, if at all, than one that traps itself in the perfect crystal, which gains 0.88 eV with its self-interaction avoided. So it may belong or pass to the host, and those charges may not be stable. HSE06 often makes so wide a gap too narrow, by a few tenths of an eV or, in the widest, by over 2 eV, so levels may lie further from one edge or both than is given, and one just inside the true gap may be missed."]}, "run_times": {"this_property": ["Our DFT code, r²SCAN single point (11 atoms, 4×4×4 k-mesh): 9 s on 4 vCPUs (Intel Xeon).", "Our DFT code, HSE06 single point with band energies (11 atoms, 36 k-points, bands at 3 k-points): 24 s on 16 vCPUs (Intel Xeon).", "Our DFT code, r²SCAN single point with band energies (11 atoms, 108 k-points, bands at 4 k-points): 11 s on 4 vCPUs (Intel Xeon).", "Our DFT code, r²SCAN DFPT Γ-point phonons, permittivity and Born charges with their ground state (11 atoms, 4×4×4 k-mesh, further k-points of its own for the field's response): 36 s on 16 vCPUs (Intel Xeon).", "pydefect, finite-size charge corrections, 56 runs: 2 to 4 s each on 4 vCPUs, summing to 2.5 min.", "Its runs, timed or not, include those on the perfect crystal, and the semilocal search for the defect's structures."]}}